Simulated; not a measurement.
{"material": "amorphous SiO₂/largely crystalline HfO₂ with an oxide layer of 75% Ba and 25% Tb", "family": "dipole layers between amorphous silica and largely crystalline hafnia", "design": {"dopant": "Tb", "codopant": "Ba", "share": 75}, "added_cations_1e14_per_cm2": {"Ba": 5.44, "Tb": 1.81}, "method": "Learned potentials made this structure. NEP89 quenched the two films, and PET-MAD relaxed them, and then, with every mass set to 25 u, melted the middle of the stack at 5000 K, held it at 3200 K for 4.5 ps, cooled it to 1400 K in 9 ps and then to 100 K, and relaxed it. r²SCAN in our DFT code at 500 eV (PAW, Γ point, dipole correction) then relaxed it for up to 12 steps, towards 0.12 eV/Å. Atoms tagged 0 stayed where the potentials put them, and those tagged 2 moved as one body. The undoped stacks' and crystalline oxides' values were calculated beforehand in our DFT code, with the same PAW files. A threshold shift is the vacuum step of a blank, which is the same stack with a layer of HfO₂, less this stack's. The learned potential is poor for open 4f shells, so it melted Y in place of Tb, and only the DFT relaxation tells the two apart. There Tb is trivalent, with its 4f electrons held in the core, so their levels are left out of the gap.", "check_against_measurements": "This method missed its check: for six elements, differences between mean shifts were 0.32 V off, where 0.25 was allowed and predicting no change gives 0.44. That supports a large change's direction, and not its size. The other quantities are unchecked. No measured shift was compared for Ba. No measured shift was compared for Tb.", "limits": "There is no silicon channel, gate metal or fixed charge, and the layer was put at the interface by hand. The potentials have no explicit long-range electrostatics. PET-MAD's energies favour large dipoles more than r²SCAN's do, so it probably exaggerates differences between layers. The slab's free faces can set its gap. The melt's height is fixed by an assumed volume for each oxide, which the added thickness mostly repeats.", "note": "This is one small glass. Its step scatters from glass to glass by 0.6 to 1.2 V, depending on the layer, so only the mean of many is a prediction. A state's shares are as our DFT code divides it among the atoms, and another division would give other shares.", "caution": "Some of these results are doubtful; see the notes after them.", "zero_of_the_shifts": "The blank only adds HfO₂ to HfO₂, which should shift nothing, yet its vacuum step lies 0.26 ± 0.05 V from that of the stack with no layer, for an unknown cause. So the zero of these shifts is unsure by about that much, and those from the blank were mostly more negative than the measured ones.", "threshold_shift_of_all_cells_V": {"mean": -1.059, "standard_error": 0.084, "cells": 127, "mean_from_the_stack_with_no_layer": -0.798}, "r2SCAN": {"vacuum_step_hafnia_less_silica_eV": 0.08, "slab_gap_eV": 3.646, "highest_filled_state_shares": {"Si": 0.03, "O": 0.96, "Hf": 0.0, "Ba": 0.01, "Tb": 0.0}, "lowest_empty_state_shares": {"Si": 0.05, "O": 0.53, "Hf": 0.03, "Ba": 0.35, "Tb": 0.04}, "threshold_shift_V": -0.931, "largest_force_left_eV_per_angstrom": 0.079, "dopants": {"Ba": {"effective_coordination_number": 5.57, "oxygen_bond_angstrom": 2.725, "share_of_its_oxygens_on_Si": 0.44, "share_of_its_oxygens_on_Hf": 0.63}, "Tb": {"effective_coordination_number": 5.32, "oxygen_bond_angstrom": 2.255, "share_of_its_oxygens_on_Si": 0.0, "share_of_its_oxygens_on_Hf": 1.0}}, "Si_O_Si_bridges": 45, "oxygens_on_one_Si": 6, "O_O_bonds": 0}, "structure_from_the_learned_potentials": {"cell_angstrom": [10.5, 10.5, 30.0], "elements": "Si O Si O O O O O O Si O O O O Si Si O Si O Si O O O O Si O Si Si O O Si O O Si Si Si O O O Si O Si O O O Si Si Si Si O O O O O O O O O O O Si Si O O Si O O Si O O O O O O O Hf Hf O O Hf O O O Hf O O Hf O Hf O O Hf O Hf O O Hf Hf O O Hf O O Hf O O O O Hf Hf Hf O O O O O Hf O Hf O O O O O O O O Hf Hf O O O Hf Hf Hf O O O O O O Hf Hf O O O O Ba Ba Ba Ba O Tb O O Tb Ba O O Ba O", "tags": "00010100001101010001111001111001111101100101001000011001000111011110001111212111112121212121211111221211212122221112212222211211122122121222122211111111111111111", "positions_angstrom": [[9.522, 5.212, 6.598], [1.116, 10.161, 7.808], [8.882, 2.516, 6.591], [1.412, 10.416, 12.013], [2.77, 6.05, 5.765], [4.025, 0.766, 12.119], [8.828, 3.955, 5.814], [6.67, 3.954, 9.164], [2.35, 8.626, 5.883], [1.227, 9.735, 6.219], [9.863, 9.077, 12.784], [10.156, 6.295, 10.431], [7.623, 1.512, 6.324], [4.613, 8.24, 10.332], [9.323, 7.994, 6.538], [3.445, 4.451, 9.298], [2.025, 3.406, 5.503], [4.542, 7.228, 9.048], [2.175, 1.933, 7.554], [2.611, 0.83, 11.388], [6.638, 9.979, 10.569], [0.728, 1.985, 9.601], [2.121, 2.328, 11.717], [5.944, 7.46, 8.23], [6.15, 8.318, 6.85], [4.566, 3.456, 12.752], [9.231, 9.658, 14.174], [9.907, 7.685, 9.651], [2.749, 0.428, 9.808], [8.635, 5.38, 7.966], [1.447, 2.0, 6.096], [5.767, 1.373, 13.882], [6.135, 2.162, 11.155], [6.512, 8.197, 13.491], [9.626, 5.126, 11.435], [1.232, 3.139, 10.666], [1.71, 0.561, 5.376], [4.258, 3.112, 9.624], [6.8, 7.664, 11.916], [3.375, 7.465, 6.334], [9.518, 6.581, 5.755], [5.135, 1.996, 12.554], [7.717, 8.217, 6.43], [4.344, 5.754, 9.704], [3.365, 7.484, 7.959], [2.111, 4.739, 6.479], [0.029, 9.733, 11.482], [8.258, 4.146, 8.941], [6.875, 0.624, 7.49], [3.033, 4.495, 7.775], [9.944, 7.774, 8.044], [6.088, 7.046, 14.464], [0.192, 3.89, 11.64], [5.924, 9.937, 6.942], [8.842, 2.826, 8.189], [9.331, 0.125, 10.754], [4.935, 7.755, 5.878], [0.576, 4.932, 6.978], [10.242, 9.147, 5.849], [0.5, 8.678, 10.343], [8.127, 9.909, 9.891], [5.803, 2.641, 9.636], [5.98, 1.523, 8.482], [8.447, 8.321, 9.945], [5.768, 8.826, 11.301], [8.577, 4.335, 10.486], [10.003, 9.012, 15.421], [1.67, 0.915, 8.706], [10.326, 1.927, 6.219], [8.086, 10.448, 8.335], [2.039, 4.392, 10.063], [5.267, 9.141, 12.856], [9.416, 0.745, 14.446], [1.538, 8.634, 20.7], [1.478, 4.594, 24.62], [4.87, 10.366, 19.051], [8.483, 6.038, 23.09], [5.194, 3.538, 20.257], [10.35, 6.117, 18.933], [10.287, 7.395, 20.492], [6.722, 0.948, 19.006], [9.304, 2.601, 16.591], [6.726, 2.203, 22.614], [10.421, 2.186, 20.514], [1.471, 2.15, 24.557], [1.477, 1.675, 15.675], [3.227, 3.446, 24.196], [1.452, 6.186, 21.02], [6.728, 3.453, 24.2], [1.239, 9.863, 17.226], [4.981, 9.844, 24.616], [1.586, 5.026, 19.335], [10.225, 7.446, 22.599], [10.346, 0.591, 16.46], [8.678, 0.986, 20.902], [10.435, 1.101, 18.742], [8.471, 10.337, 19.087], [1.477, 10.096, 19.262], [6.731, 10.173, 22.803], [8.484, 9.85, 24.614], [3.418, 2.459, 20.506], [3.231, 4.917, 22.804], [3.25, 3.907, 18.95], [6.548, 7.281, 20.366], [10.228, 10.172, 22.793], [4.867, 6.253, 20.99], [3.226, 2.196, 22.608], [5.073, 10.34, 17.045], [4.981, 0.787, 23.094], [10.231, 8.699, 24.182], [1.479, 0.784, 23.082], [10.22, 2.2, 22.603], [3.214, 9.142, 18.912], [4.65, 3.581, 16.816], [8.436, 6.557, 20.949], [8.479, 2.158, 24.566], [4.981, 6.035, 23.093], [2.841, 6.484, 18.775], [3.232, 8.698, 24.186], [6.741, 7.451, 22.608], [3.235, 7.444, 22.604], [3.233, 10.169, 22.796], [4.975, 4.596, 24.624], [5.113, 8.749, 20.377], [9.072, 5.663, 16.497], [1.48, 7.402, 24.552], [3.162, 1.244, 18.826], [9.218, 4.213, 17.775], [5.235, 4.559, 18.472], [8.491, 7.407, 24.565], [6.73, 4.923, 22.811], [8.521, 10.403, 17.134], [8.479, 0.791, 23.088], [1.48, 6.03, 23.086], [3.318, 7.644, 20.38], [4.974, 2.153, 24.57], [9.196, 3.563, 19.818], [4.986, 7.403, 24.563], [8.48, 4.601, 24.621], [10.23, 4.917, 22.8], [4.78, 0.974, 20.916], [6.736, 8.7, 24.192], [10.226, 3.447, 24.192], [1.482, 9.844, 24.607], [6.093, 6.367, 18.588], [7.425, 8.694, 19.206], [10.078, 9.017, 19.3], [6.731, 1.8, 16.291], [6.341, 5.07, 12.471], [3.761, 10.371, 14.935], [10.279, 3.326, 14.337], [7.115, 3.791, 18.249], [7.114, 2.628, 20.332], [0.904, 4.095, 17.608], [9.002, 5.382, 12.851], [2.677, 2.728, 17.185], [0.755, 7.297, 16.79], [7.653, 9.155, 14.14], [1.552, 0.899, 20.934], [7.415, 7.69, 16.715], [1.502, 3.446, 20.647]]}, "structure_after_r2SCAN": {"cell_angstrom": [10.5, 10.5, 30.0], "elements": "Si O Si O O O O O O Si O O O O Si Si O Si O Si O O O O Si O Si Si O O Si O O Si Si Si O O O Si O Si O O O Si Si Si Si O O O O O O O O O O O Si Si O O Si O O Si O O O O O O O Hf Hf O O Hf O O O Hf O O Hf O Hf O O Hf O Hf O O Hf Hf O O Hf O O Hf O O O O Hf Hf Hf O O O O O Hf O Hf O O O O O O O O Hf Hf O O O Hf Hf Hf O O O O O O Hf Hf O O O O Ba Ba Ba Ba O Tb O O Tb Ba O O Ba O", "tags": "00010100001101010001111001111001111101100101001000011001000111011110001111212111112121212121211111221211212122221112212222211211122122121222122211111111111111111", "positions_angstrom": [[9.522, 5.212, 6.598], [1.116, 10.161, 7.808], [8.882, 2.516, 6.591], [1.463, 10.345, 11.962], [2.77, 6.05, 5.765], [4.08, 0.658, 12.109], [8.828, 3.955, 5.814], [6.67, 3.954, 9.164], [2.35, 8.626, 5.883], [1.227, 9.735, 6.219], [9.949, 8.837, 12.566], [10.204, 6.249, 10.416], [7.623, 1.512, 6.324], [4.655, 8.216, 10.349], [9.323, 7.994, 6.538], [3.456, 4.44, 9.298], [2.025, 3.406, 5.503], [4.542, 7.228, 9.048], [2.175, 1.933, 7.554], [2.666, 0.775, 11.39], [6.709, 9.897, 10.584], [0.733, 1.974, 9.599], [2.144, 2.27, 11.723], [5.944, 7.46, 8.23], [6.15, 8.318, 6.85], [4.552, 3.307, 12.822], [9.542, 9.341, 14.059], [9.956, 7.637, 9.642], [2.775, 0.441, 9.787], [8.635, 5.38, 7.966], [1.447, 2.0, 6.096], [5.981, 1.272, 13.795], [6.141, 2.124, 11.138], [6.696, 8.065, 13.464], [9.652, 5.092, 11.443], [1.256, 3.101, 10.679], [1.71, 0.561, 5.376], [4.267, 3.102, 9.612], [6.861, 7.484, 11.885], [3.375, 7.465, 6.334], [9.518, 6.581, 5.755], [5.189, 1.876, 12.556], [7.717, 8.217, 6.43], [4.33, 5.755, 9.679], [3.365, 7.484, 7.959], [2.111, 4.739, 6.479], [0.118, 9.656, 11.377], [8.258, 4.146, 8.941], [6.875, 0.624, 7.49], [3.033, 4.495, 7.775], [9.944, 7.774, 8.044], [6.199, 6.966, 14.476], [0.222, 3.853, 11.652], [5.924, 9.937, 6.942], [8.842, 2.826, 8.189], [9.417, 0.084, 10.693], [4.935, 7.755, 5.878], [0.576, 4.932, 6.978], [10.242, 9.147, 5.849], [0.602, 8.637, 10.215], [8.181, 9.872, 9.879], [5.812, 2.643, 9.642], [5.98, 1.523, 8.482], [8.505, 8.286, 9.945], [5.873, 8.707, 11.303], [8.627, 4.294, 10.476], [10.451, 8.584, 15.134], [1.67, 0.915, 8.706], [10.326, 1.927, 6.219], [8.086, 10.448, 8.335], [2.063, 4.357, 10.084], [5.47, 9.06, 12.873], [9.786, 0.416, 14.34], [2.122, 8.141, 20.425], [2.09, 4.076, 24.35], [5.472, 9.893, 18.823], [9.095, 5.52, 22.82], [5.779, 3.049, 20.011], [10.897, 5.584, 18.663], [10.883, 6.886, 20.225], [7.337, 0.462, 18.757], [9.898, 2.171, 16.473], [7.338, 1.685, 22.344], [11.037, 1.678, 20.265], [2.083, 1.632, 24.288], [1.989, 1.27, 15.424], [3.838, 2.928, 23.927], [2.041, 5.686, 20.736], [7.34, 2.935, 23.931], [1.862, 9.422, 16.894], [5.593, 9.326, 24.347], [2.188, 4.544, 19.044], [10.836, 6.928, 22.329], [10.898, 0.204, 16.261], [9.299, 0.468, 20.644], [11.029, 0.584, 18.479], [9.078, 9.851, 18.851], [2.069, 9.59, 18.983], [7.343, 9.655, 22.534], [9.096, 9.332, 24.345], [4.021, 1.977, 20.228], [3.843, 4.399, 22.535], [3.863, 3.457, 18.685], [7.156, 6.805, 20.137], [10.839, 9.654, 22.523], [5.468, 5.742, 20.687], [3.838, 1.678, 22.339], [5.68, 9.87, 16.82], [5.593, 0.269, 22.825], [10.843, 8.181, 23.913], [2.09, 0.266, 22.812], [10.831, 1.682, 22.333], [3.818, 8.674, 18.662], [5.299, 3.315, 16.537], [9.044, 6.048, 20.678], [9.091, 1.64, 24.296], [5.593, 5.517, 22.823], [3.418, 6.029, 18.501], [3.844, 8.18, 23.917], [7.353, 6.933, 22.338], [3.846, 6.926, 22.334], [3.845, 9.651, 22.526], [5.587, 4.078, 24.355], [5.707, 8.259, 20.13], [9.624, 5.157, 16.185], [2.092, 6.884, 24.282], [3.788, 0.812, 18.505], [9.756, 3.815, 17.599], [5.838, 4.161, 18.272], [9.102, 6.889, 24.295], [7.342, 4.405, 22.541], [9.088, 9.928, 16.905], [9.09, 0.273, 22.818], [2.092, 5.512, 22.816], [3.914, 7.159, 20.124], [5.586, 1.635, 24.3], [9.82, 3.06, 19.587], [5.598, 6.885, 24.293], [9.092, 4.083, 24.352], [10.841, 4.399, 22.531], [5.382, 0.49, 20.638], [7.348, 8.182, 23.923], [10.838, 2.929, 23.923], [2.094, 9.326, 24.338], [6.718, 5.95, 18.33], [8.05, 8.217, 19.008], [10.702, 8.471, 18.949], [7.312, 1.307, 16.063], [6.486, 4.816, 13.005], [3.978, 9.872, 15.033], [10.847, 3.102, 14.312], [7.716, 3.374, 18.047], [7.712, 2.143, 20.097], [1.549, 3.713, 17.25], [9.069, 5.391, 12.862], [3.332, 2.381, 16.857], [1.252, 6.859, 16.55], [7.926, 8.914, 14.104], [2.165, 0.39, 20.642], [7.949, 7.303, 16.503], [2.105, 2.945, 20.339]]}, "notes_on_the_results": {"known_limit": "Where our DFT code holds a lanthanide's 4f shell in the core, it uses pslibrary's PAW files with an added f projector. That projector was set by agreement with VASP, so a repeat in VASP isn't wholly independent. "}, "run_times": ["melt and quench of 2 cells with the learned potential PET-MAD, 64 runs (161 atoms): 2,252 to 5,806 s each on 4 vCPUs (AMD EPYC, Intel Xeon).", "r²SCAN relaxation in our DFT code, 127 runs (161 atoms): 147 to 1,047 s each on 16 vCPUs (AMD EPYC, Intel Xeon).", "HSE06 single point in our DFT code, 4 runs (161 atoms): 501 to 868 s each on 16 vCPUs (AMD EPYC, Intel Xeon)."]}